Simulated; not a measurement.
{"fragment": "CH3NHCH", "formula": "C2H5N", "face": "δ-Ni₂Si(100)", "about": "Part of a network of reactions for the thermal atomic layer deposition of Ni2Si on itself. The slab was cut from the crystal at rev-vdW-DF2's lattice (a = 5.016, b = 3.715, c = 7.040 Å), and is 6.9 Å thick, with its lowest 44% of atoms held and Ni outermost. In rev-vdW-DF2 it had the lowest surface energy, by only 1 to 3%, of 57 endings of 9 low-index faces that aren't polar, each in its smallest cell, at chemical potentials midway between those of the film's equilibria with its two neighbouring solids. In rev-vdW-DF2's tests of this slab with Cl, CO and an adatom, a finer k-mesh than the energies' moved an energy of adsorption by up to 0.007 eV (0.5%), a wider cell (where the site was the same) by 0.009 eV (0.7%), and more held layers by 0.07 eV (5.0%), where the percentages are of those energies' mean size. The film is taken to be this form of the crystal, though it may grow in another, or be amorphous.", "method": "Plane-wave PAW DFT. rev-vdW-DF2 made the structures and vibrations, from starts that learned potentials proposed, and r²SCAN+rVV10, optB88-vdW and RPBE are single points on those structures. optB88-vdW is close kin to rev-vdW-DF2, so their agreement shows little, and RPBE has no dispersion, so it binds large fragments too weakly. A star marks what is adsorbed. Each fragment is alone in its cell on a clean face, where a film that grows is crowded and rough. Energies are electronic, with no zero-point energy unless they say so. The slab is Ni48Si24, with its lowest 32 atoms held, in a cell of 1.05 nm² by 25 Å, with a dipole correction. Its k-mesh is 2×2 shifted for structures and 3×3 for energies, which are extrapolated from a Gaussian smearing of 0.2 eV. Each energy had a search for lower electronic states. rev-vdW-DF2's also tested for a magnet, and the other methods have spin only where it found one. Free molecules and solids were relaxed in rev-vdW-DF2 too, in cells and meshes of their own, and each method has one cutoff for them and the slab. Atoms count as bonded within 1.22 times the sum of their covalent radii plus 0.1 Å, and hollows of different stacking aren't told apart. Wavenumbers are with the slab held still, so by the reduced mass the stretch of a bond to one of its atoms is too low, by up to about half where that atom is much the lighter.", "search": "The learned potential PET-MAD relaxed 112 starts, which were made by docking it at random sites. It then tried 64 changes to the lowest. Another learned potential relaxed 144 more starts. DFT relaxed 5 of the proposed structures.", "known_errors": ["Against 9 binding energies of H, O and small molecules on Ru, Rh and Ir, derived from measurements, the mean absolute error was 0.33 eV (29% of the mean size) in rev-vdW-DF2, 0.49 (43%) in r²SCAN+rVV10, 0.33 (29%) in optB88-vdW and 0.29 (25%) in RPBE. In rev-vdW-DF2, all of them were too strong. RPBE's error is mostly that of NH₃ and two alkanes, which it binds too weakly or not at all. In rev-vdW-DF2, 7 differences between them of over 0.2 eV (0.61 on average) were 25% off, and 100% had the right sign. So rev-vdW-DF2 missed our pass mark (0.2 eV and 25%, with differences under 50% off and 85% right in sign). Trends between faces are barely tested. No measured case had a halogen, a precursor or a large ligand, or was on Mo or a compound.", "A random 75 early fragments were searched again, about three times as hard and from another seed. In rev-vdW-DF2 that found a state over 0.1 eV lower (3% of a mean formation energy) in 6 of them, by at most 0.8 eV. The larger ones among them had had about 50 to 65 starts on PET-MAD, where later ones have 112."], "formation_energy_eV": {"reaction": "2 CH4(g) + NH3(g) → CH3NHCH* + 3 H2(g)", "rev-vdW-DF2": 1.76, "r²SCAN+rVV10": 1.9, "optB88-vdW": 1.77, "RPBE": 2.81, "range": "1.05 eV, 51% of their mean size (0.14 eV without RPBE)", "signs": "agree"}, "in_rev-vdW-DF2": {"bonded": "C to 1 Ni and 1 Si; N to 1 Ni", "bonds_to_the_slab_Å": {"C1–Si(s)": [1.88], "C1–Ni(s)": [1.99], "N3–Ni(s)": [2.03]}, "own_bonds_Å": {"C1–H2": 1.1, "C1–N3": 1.39, "N3–H4": 1.03, "N3–C5": 1.47, "C5–H6": 1.1, "C5–H7": 1.1, "C5–H8": 1.1}, "bader_charge_e": -0.54, "bader_charges_e": {"C1": -0.37, "H2": 0.06, "N3": -1.06, "H4": 0.39, "C5": 0.33, "H6": 0.04, "H7": 0.03, "H8": 0.04}, "work_function_eV": {"clean": 4.95, "with_it": 3.98}, "d_band_centre_of_the_bonded_atoms_when_clean_eV": -1.34, "largest_move_of_a_slab_atom_Å": 0.16, "wavenumbers_cm-1": "71 103 179 232 281 320 419 643 741 772 957 1089 1102 1203 1244 1399 1424 1437 1459 2941 3019 3034 3051 3213", "poses_and_their_eV_above_it_on_the_structures_mesh": [["C to 1 Ni and 1 Si; N to 1 Ni", 0.0], ["C to 2 Ni; N to 1 Ni", 0.11], ["C to 1 Ni", 0.13], ["C to 2 Ni; N to 1 Ni", 0.22]], "structure_Å": "C1 0.00 0.00 1.11; H2 -0.81 0.49 1.66; N3 1.23 -0.02 1.77; H4 1.86 -0.79 1.52; C5 1.37 0.49 3.14; H6 0.83 1.44 3.22; H7 0.97 -0.23 3.87; H8 2.44 0.67 3.34; Si(s) -0.27 -0.68 -0.62; Ni(s) 1.28 1.12 0.09"}, "run_times": ["a search for a fragment's poses with the learned potential PET-MAD (80 atoms): 845 s on 16 vCPUs (Intel Xeon).", "relaxations with a learned potential, and not DFT (80 atoms): 27 s on one shared H100.", "rev-vdW-DF2 relaxation of a slab, 6 runs (72 to 80 atoms): 23 to 224 s each on 16 vCPUs (AMD EPYC).", "rev-vdW-DF2 single point on a slab, with a search for lower electronic states, 3 runs (72 to 80 atoms): 17 to 243 s each on 16 vCPUs (AMD EPYC).", "r²SCAN+rVV10 single point on a slab, with a search for lower electronic states, 2 runs (72 to 80 atoms): 100 to 139 s each on 16 vCPUs (AMD EPYC).", "optB88-vdW single point on a slab, with a search for lower electronic states, 2 runs (72 to 80 atoms): 37 to 100 s each on 16 vCPUs (AMD EPYC, Intel Xeon).", "RPBE single point on a slab, with a search for lower electronic states, 2 runs (72 to 80 atoms): 30 to 39 s each on 16 vCPUs (AMD EPYC).", "rev-vdW-DF2 force constants of an adsorbate by finite differences in the DFT code, 2 runs (80 atoms): 914 to 958 s each on 16 vCPUs (Intel Xeon)."]}